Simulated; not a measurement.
{"formula": "CsAgO", "space_group": "I4/mmm", "property": "large polarons", "method": {"name": "r²SCAN+rVV10, by Fröhlich's model and Feynman's solution of it, from the band masses, the Born charges and the vibrations at Γ, with the response to a field in r²SCAN", "program": "dft", "known_error": "In our tests on six simple semiconductors and halides, the electrons' coupling lay within 20% of the value that follows from measurements in five (listed by Devreese, arXiv:cond-mat/0004497) and was half of it in CuCl (whose measured phonon we took from memory), and holes, edges of d or f bands and compounds of Pb, Bi or Po weren't tested."}, "notes": ["Masses are in electron masses, at the polar phonons' energy from each band edge, and α is the Fröhlich coupling. The model leaves out short-range forces, which can trap a carrier whatever its α.", "The remaining notes are on the crystal's structure and ground state.", "A measured crystal that otherwise matches it is reported with a distortion to a lower symmetry, which the calculated one lacks.", "r²SCAN+rVV10 puts Cu's and Ag's filled d levels too high, so such a compound's gap is typically 0.8 to 1.5 eV too narrow, and can close."], "caution": "Some of these results are doubtful; see the notes after them.", "values": {"electron_frohlich_coupling": 2.05, "electron_polaron_binding_meV": 48, "electron_polaron_mass_m_e": 0.6, "hole_frohlich_coupling": 5.23, "hole_polaron_binding_meV": 128, "hole_polaron_mass_m_e": null, "mean_longitudinal_polar_phonon_meV": 23}, "structure": {"cell": {"a": 10.131, "c": 6.129}, "sites": [["Cs", "8i", 0.3036, 0, 0], ["Ag", "8h", 0.3572, 0.3572, 0], ["O", "8j", 0.2144, 0.5, 0]], "relaxed_in": "r²SCAN+rVV10", "starting_structure": "a measured one from the Crystallography Open Database"}, "ground_state": {"method": "r²SCAN+rVV10", "program": "dft", "energy_above_hull_meV_per_atom": 0, "magnetic_order": "none"}, "notes_on_the_results": {"notes": ["ε∞ is 3.77 and ε₀ is 6.80, and 1/ε∞ − 1/ε₀, as a mean over directions, is 0.119. The longitudinal polar modes that screen most lie between 12 and 67 meV. One mean stands for them only roughly.", "Electrons, at Γ: the conductivity mass is 0.40, and α uses ⟨√m⟩² = 0.42. Summed over the polar modes, α is 2.05, and with a mean phonon of 23 meV the length √(ħ/2mω) is 20.0 Å. The polaron is bound by 47.6 meV, and its mass is 0.60.", "Holes, at Γ: the conductivity mass is 2.3, and α uses ⟨√m⟩² = 2.9. Summed over the polar modes, α is 5.23, and with a mean phonon of 23 meV the length √(ħ/2mω) is 7.6 Å. The polaron is bound by 128 meV, and its mass is 33. With the band's anisotropy, the coupling is taken to add to the polaron's mass as α = 6.99 would in a round band. By direction and band, the masses run from about 1.0 to 6.5 or more, so one mass stands for them only roughly. The polaron's mass counts as no value, since at so strong a coupling it rises steeply with any error in α, and the carrier may trap itself.", "The remaining notes are on the crystal's structure and ground state.", "The crystal's relaxation began in space group I4/m with 12 atoms in the primitive cell, and ended within 0.03 Å of the higher symmetry of space group I4/mmm.", "Learned potentials relaxed some other structures of this formula and put them higher, and DFT didn't calculate them, so one may still be lower."]}, "run_times": {"this_property": ["r²SCAN+rVV10 finite-difference Γ-point phonons with their ground state (12 atoms, 45 k-points): 28 s on 16 vCPUs (AMD EPYC).", "r²SCAN DFPT permittivity and Born charges with their ground state (12 atoms, 45 k-points, further k-points of its own for the field's response): 19 s on 16 vCPUs (AMD EPYC).", "r²SCAN+rVV10 single point with band energies (12 atoms, 32 k-points, bands at 49 k-points): 8 s on 16 vCPUs (AMD EPYC).", "Together these used 15 vCPU-minutes."]}}